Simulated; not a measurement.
{"formula": "SrEu2(PO4)2", "space_group": "R-3m", "property": "magnetic ground state among collinear orders", "method": {"name": "r²SCAN", "program": "dft", "known_error": "On compounds whose moments are Eu's in our tests, it told rightly whether a magnet has a net moment or is an antiferromagnet in 40 of 65, gave a net moment to 25 of the 51 antiferromagnets, and gave moments to all 6 that have no magnetic order. Its competing phases and elements may have used any of our builds. Put on one zero, their energies agreed within 0.13 meV per atom in nine of ten, but about one magnetic run in fifty ended in another state."}, "notes": ["The moments are spins alone, and a site's is that within a sphere whose radius is about 0.4 of its atom's shortest bond.", "r²SCAN can make the volume of a compound of divalent Eu 5% too small.", "r²SCAN puts europium's filled 4f states too high, so the real gap may be much wider than r²SCAN's."], "caution": "Some of these results are doubtful; see the notes after them.", "structure": {"cell": {"a": 5.385, "c": 19.778}, "sites": [["Sr", "3a", 0, 0, 0], ["Eu", "6c", 0, 0, 0.2053], ["P", "6c", 0, 0, 0.4064], ["O", "6c", 0, 0, 0.329], ["O", "18h", 0.1561, 0.8439, 0.5669]], "relaxed_in": "r²SCAN", "starting_structure": "a calculated one, made by putting other elements into a structure from the Materials Project or the Crystallography Open Database and relaxing it with the learned potential PET-OMat"}, "values": {"magnetic_order": "ferromagnetic", "kind_of_order_is_decided_in_this_method": false, "net_moment_μB_per_formula_unit": 14.0, "magnetisation_T": 0.99, "site_moments_μB": {"Eu": 6.75}, "list_of_orders": [{"order": "parallel spins", "energy_meV_per_magnetic_atom": 0}, {"order": "spins opposed in none of the Eu–Eu pairs at 3.46 Å, none at 5.38 Å and all at 5.94 Å", "energy_meV_per_magnetic_atom": 0.3}, {"order": "spins opposed in 1/6 of the Eu–Eu pairs at 3.46 Å, 1/3 at 5.38 Å and 2/3 at 5.94 Å", "energy_meV_per_magnetic_atom": 3.3}, {"order": "spins opposed in 1/3 of the Eu–Eu pairs at 3.46 Å, 2/3 at 5.38 Å and 2/3 at 5.94 Å", "energy_meV_per_magnetic_atom": 6.2}]}, "ground_state": {"method": "r²SCAN", "program": "dft", "energy_above_hull_meV_per_atom": 8}, "notes_on_the_results": {"notes": ["By their coarse meshes of k-points, the list's energies can be several meV off.", "Going by its formulas, the lowest mixture of competing phases holds more trivalent Eu than the crystal does. r²SCAN binds that ion too weakly, and so puts the crystal too low against that mixture.", "The magnetic order is undecided, since the lowest states are too close to rank with confidence. One of them has opposed spins and no net moment, and the values are for another. The pairs that O bridges at over 140° are Eu–O–Eu at 5.38 Å (156°).", "This is the lowest state found from nine collinear starts. The list's distances and energies, per Eu, are from rougher runs with fewer k-points, on the structure relaxed from parallel spins. With the full k-points, and relaxed only where that promised a gain, the best other state lies 0.3 meV per Eu higher. The gap depends on the order: in r²SCAN and on the same k-points, another state, with opposed spins and no net moment, has a gap that is 0.12 eV wider. The list leaves out further states, from +6.3 up."]}}